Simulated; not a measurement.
{"formula": "Rb2BaHgF8", "space_group": "P2/m", "property": "band gap", "method": {"name": "HSE06, without phonons or spin–orbit coupling, but for the values that name the coupling", "program": "dft", "known_error": "We have no test on such magnets, and in our tests on 44 magnetic insulators of 3d metals HSE06 missed the measured gap by 0.7 eV on average."}, "notes": ["That is with the moments along c, and is only an estimate, since a magnet's band edges may be other states in the two methods.", "Coordinates of k are in the reciprocal axes of the conventional cell.", "The remaining notes are on the crystal's structure and ground state.", "r²SCAN can choose the wrong magnetic order, or give one to a crystal that really has none."], "caution": "The crystal's structure or ground state is in some doubt; see the notes after the results.", "structure": {"cell": {"a": 4.333, "b": 8.227, "c": 6.439, "beta": 96.29}, "sites": [["Rb", "2i", 0, 0.2588, 0], ["Ba", "1g", 0.5, 0, 0.5], ["Hg", "1h", 0.5, 0.5, 0.5], ["F", "2m", 0.0303, 0, 0.7342], ["F", "2n", 0.0845, 0.5, 0.3083], ["F", "4o", 0.4339, 0.2999, 0.6988]], "relaxed_in": "r²SCAN", "starting_structure": "a calculated one from the Alexandria database"}, "values": {"band_gap_eV": 1.74, "gap_type": "direct", "valence_top_at": "zone-boundary point k = (0, 0, 0.5)", "conduction_bottom_at": "zone-boundary point k = (0, 0, 0.5)", "least_direct_gap_eV": 1.74, "band_gap_with_spin_orbit_eV": 1.74, "sizes_of_the_largest_moments_within_atomic_spheres_μB": {"Hg": 0.56, "F": 0.25}}, "ground_state": {"method": "r²SCAN", "program": "dft", "energy_above_hull_meV_per_atom": 81, "band_gap_eV": 0.64, "band_gap_with_spin_orbit_eV": 0.65, "magnetic_order": "ferromagnetic", "kind_of_order_is_decided_in_this_method": false}, "notes_on_the_results": {"notes": ["Both edges belong to the minority spin.", "Spin–orbit coupling doesn't change the gap in r²SCAN on this structure, and so is taken not to change HSE06's.", "The remaining notes are on the crystal's structure and ground state.", "The magnetic order is undecided, since the lowest states are too close to rank with confidence."]}, "run_times": {"this_property": ["HSE06 single point with band energies (12 atoms, 45 k-points, bands at 10 k-points, spin-polarised): 34 s on 16 vCPUs (Intel Xeon)."]}}